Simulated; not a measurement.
{"formula": "BaSr2UO6", "space_group": "Pc", "property": "effective masses", "method": {"name": "r²SCAN without spin–orbit coupling or phonons, as the bare bands' conductivity masses, averaged over each edge's carriers at 300 K", "program": "The DFT code and BoltzTraP2 26.3.1"}, "notes": ["A carrier's mass is the harmonic mean over directions.", "The distance to the next band is the least at one k-point, among the states within 0.1 eV of the edge.", "A density-of-states mass gives the effective density of states at 300 K, and can lie under the conductivity mass where a band isn't parabolic.", "Values are capped at 50 mₑ. A heavier mass is only rough, and the interpolation's noise can make it far too light.", "In reality an actinide's 5f bands are much changed by spin–orbit coupling and by correlation, which are left out, so the figures for any edge that is made of them are only a rough guide.", "Coordinates of k are in the reciprocal axes of the conventional cell.", "The remaining notes are on the crystal's structure and ground state.", "Where empty 5f levels set the gap, that in r²SCAN can be far narrower than a hybrid functional's, and we haven't tested it against measurement.", "With spin–orbit coupling a gap in r²SCAN is usually too narrow, so it needn't be nearer the real one than the gap without."], "caution": "Some of these results are doubtful; see the notes after them.", "values": {"electron_mass_mₑ": "over 50", "electron_masses_by_direction_mₑ": {"at 6° from the normal to the bc plane": "over 50", "at 6° from c": "over 50", "along b": "over 50"}, "electron_density_of_states_mass_mₑ": 34, "effective_density_of_conduction_states_at_300_K_per_cm3": 4.9e+21, "conduction_bottom_at": "zone-boundary point k = (0.5, 0, 0)", "distance_to_the_next_conduction_band_eV": 0.0, "hole_mass_mₑ": 4.0, "hole_masses_by_direction_mₑ": {"along b": 3.3, "at 2° from a": 3.3, "at 2° from the normal to the ab plane": 7.2}, "hole_density_of_states_mass_mₑ": 6.7, "effective_density_of_valence_states_at_300_K_per_cm3": 4.3e+20, "valence_top_at": "Γ", "distance_to_the_next_valence_band_eV": 0.0}, "structure": {"cell": {"a": 6.131, "b": 6.283, "c": 10.663, "beta": 125.02}, "sites": [["Ba", "2a", 0, 0.2141, 0], ["Sr", "2a", 0.2582, 0.2448, 0.7487], ["Sr", "2a", 0.5201, 0.3011, 0.4943], ["U", "2a", 0.7607, 0.2496, 0.2513], ["O", "2a", 0.1015, 0.2111, 0.4758], ["O", "2a", 0.4413, 0.3026, 0.0243], ["O", "2a", 0.5355, 0.0716, 0.303], ["O", "2a", 0.631, 0.4885, 0.8147], ["O", "2a", 0.8656, 0.027, 0.6851], ["O", "2a", 0.983, 0.4418, 0.2062]], "relaxed_in": "r²SCAN", "starting_structure": "a calculated one from the Materials Project"}, "ground_state": {"method": "r²SCAN", "program": "dft", "energy_above_hull_meV_per_atom": 11, "magnetic_order": "none"}, "notes_on_the_results": {"notes": ["Electrons, whose edge lies at the zone-boundary point k = (0.5, 0, 0): 120 mₑ at 6° from the normal to the bc plane, 340 at 6° from c and 980 along b, with a harmonic mean of 240. Their density-of-states mass, with all bands and valleys, is 33.5 mₑ. At the edge's own wavevector, the next band lies 0.03 eV higher. Among the states within 0.1 eV of the edge, that vertical distance falls to zero.", "With spin–orbit coupling the valence top is at the zone-boundary point k = (0.5, 0.5, −0.5), so the holes' masses may differ from these."], "on_the_method": {"known_error": "We have no test on bands as narrow as its electrons' and holes', whose masses depend strongly on the functional, and whose real carriers often hop as small polarons."}}, "run_times": {"this_property": ["r²SCAN single point with band energies, 5 runs (20 atoms, 36 k-points): from 8 s (bands at 48 k-points) to 72 s (bands at 293 k-points) on 16 vCPUs, summing to 3.0 min.", "r²SCAN single point with band energies (20 atoms, 36 k-points, bands at 9 k-points): 40 s on 4 vCPUs (Intel Xeon).", "BoltzTraP2, band interpolation and Boltzmann transport (20 atoms, 10 bands, 565 irreducible k-points): 25 s on 4 vCPUs (AMD EPYC).", "Together these used 53 vCPU-minutes."]}}